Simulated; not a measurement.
{"formula": "Ca3GeO", "space_group": "Pnma", "property": "quasiparticle band gap", "method": {"name": "G₀W₀ from r²SCAN, without phonons or spin–orbit coupling, but for the values that name the coupling", "program": "dft", "known_error": "In our tests on 25 oxides such as SnO₂, CaO and LaAlO₃, G₀W₀ from r²SCAN missed 12 measured band gaps by 0.4 eV on average, either way, and lay 0.3 above 13 edges of absorption."}, "notes": ["For the gap with spin–orbit coupling, each band edge is moved as the coupling moves it in r²SCAN.", "The DFT code gives the quasiparticle levels, and our own scripts extrapolate them in plane waves and k-points and interpolate them onto a denser mesh of k-points."], "values": {"band_gap_eV": 0.97, "gap_type": "direct", "valence_top_at": "Γ", "conduction_bottom_at": "Γ", "least_direct_gap_eV": 0.97, "numerical_error_eV": 0.06, "quasiparticle_weight_at_valence_top": 0.72, "quasiparticle_weight_at_conduction_bottom": 0.72, "gap_between_the_same_states_in_r²SCAN_eV": 0.42, "gap_between_the_same_states_with_bare_exchange_eV": 5.1, "band_gap_with_spin_orbit_eV": 0.93, "least_direct_gap_with_spin_orbit_eV": 0.93}, "measured": ["Measured on Ca3GeO (Imma): band gap 0.8 eV (powder, diffuse reflectance).", "Measured on Ca3GeO (Imma): optical gap 0.8 eV (from a Tauc plot for a direct gap, at room temperature, by diffuse reflectance, on a pressed powder)."], "structure": {"cell": {"a": 6.649, "b": 9.413, "c": 6.669}, "sites": [["Ca", "4c", 0.002, 0.25, 0.0384], ["Ca", "8d", 0.2353, 0.0195, 0.7353], ["Ge", "4c", 0.4934, 0.25, -0.0011], ["O", "4a", 0, 0, 0]], "relaxed_in": "r²SCAN", "starting_structure": "a measured one from the Crystallography Open Database"}, "ground_state": {"method": "r²SCAN", "program": "dft", "energy_above_hull_meV_per_atom": 0, "band_gap_eV": 0.43, "magnetic_order": "none"}, "notes_on_the_results": {"notes": ["On 32 k-points, with the screening and the empty bands cut off at 100 eV, G₀W₀'s gap is an unconverged 0.92 eV. Extrapolating the mesh, from 18 and 32 points, changes that by +0.03 eV. Extrapolating the basis, by runs with harder PAW files and cutoffs of up to 260 eV on a coarser mesh, and by a remainder that is fitted to higher cutoffs in small cells, changes it by +0.02 eV. The numerical error is about ±0.06 eV, mostly from the basis."]}, "run_times": {"this_property": ["G₀W₀@r²SCAN quasiparticle energies with their ground state, 2 runs (20 atoms): 33 s (18 k-points, 1,048 bands, 100 eV screening cutoff) and 69 s (2 k-points, 2,109 bands, 165 eV screening cutoff) on 16 vCPUs (AMD EPYC).", "G₀W₀@r²SCAN quasiparticle energies with their ground state, 2 runs (20 atoms): 75 s (32 k-points, 1,048 bands, 100 eV screening cutoff) and 2.5 min (2 k-points, 4,073 bands, 260 eV screening cutoff) on 60 vCPUs (AMD EPYC).", "G₀W₀@r²SCAN quasiparticle energies with their ground state, 2 runs (20 atoms, 2 k-points): 24 s (1,048 bands, 100 eV screening cutoff) and 68 s (1,120 bands, 105 eV screening cutoff) on 4 vCPUs (AMD EPYC).", "r²SCAN single point with band energies (20 atoms, 72 k-points, bands at 12 k-points): 10 s on 16 vCPUs (AMD EPYC).", "r²SCAN+SOC single point with band energies (20 atoms, 36 k-points, with a search for the band edges over many further k-points): 28 s on 16 vCPUs (AMD EPYC).", "Together these used 4.5 vCPU-hours."]}}